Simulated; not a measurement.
{"material": "amorphous SiO₂/largely crystalline HfO₂ with an oxide layer of 75% Gd and 25% Ba", "family": "dipole layers between amorphous silica and largely crystalline hafnia", "design": {"dopant": "Ba", "codopant": "Gd", "share": 75}, "added_cations_1e14_per_cm2": {"Ba": 1.81, "Gd": 5.44}, "method": "Learned potentials made this structure. NEP89 quenched the two films, and PET-MAD relaxed them, and then, with every mass set to 25 u, melted the middle of the stack at 5000 K, held it at 3200 K for 4.5 ps, cooled it to 1400 K in 9 ps and then to 100 K, and relaxed it. r²SCAN in VASP at 420 eV (PAW, Γ point, dipole correction) then relaxed it for up to 12 steps, towards 0.12 eV/Å. Atoms tagged 0 stayed where the potentials put them, and those tagged 2 moved as one body. A threshold shift is the vacuum step of a blank, which is the same stack with a layer of HfO₂, less this stack's. The learned potential is poor for open 4f shells, so it melted Y in place of Gd, and only the DFT relaxation tells the two apart. There Gd is trivalent, with its 4f electrons held in the core, so their levels are left out of the gap. Our DFT code has no PAW file of Eu, Gd or Yb with 4f in the core, so VASP calculated these cells. The undoped ones are our DFT code's.", "check_against_measurements": "This method missed its check: for six elements, differences between mean shifts were 0.32 V off, where 0.25 was allowed and predicting no change gives 0.44. That supports a large change's direction, and not its size. The other quantities are unchecked. No measured shift was compared for Ba. Measured with Gd alone, in other stacks: about −0.35 V from a cap of unknown dose, though +0.11 V without the gate's silicon overlayer (Caraveo-Frescas et al., Applied Physics Letters, 2012).", "limits": "There is no silicon channel, gate metal or fixed charge, and the layer was put at the interface by hand. The potentials have no explicit long-range electrostatics. PET-MAD's energies favour large dipoles more than r²SCAN's do, so it probably exaggerates differences between layers. The slab's free faces can set its gap. The melt's height is fixed by an assumed volume for each oxide, which the added thickness mostly repeats.", "note": "This is one small glass. Its step scatters from glass to glass by 0.6 to 1.2 V, depending on the layer, so only the mean of many is a prediction. A state's shares are of its weight inside VASP's PAW spheres, and another division would give other shares.", "zero_of_the_shifts": "The blank only adds HfO₂ to HfO₂, which should shift nothing, yet its vacuum step lies 0.26 ± 0.05 V from that of the stack with no layer, for an unknown cause. So the zero of these shifts is unsure by about that much, and those from the blank were mostly more negative than the measured ones.", "threshold_shift_of_all_cells_V": {"mean": -0.857, "standard_error": 0.074, "cells": 128, "mean_from_the_stack_with_no_layer": -0.592}, "r2SCAN": {"vacuum_step_hafnia_less_silica_eV": -1.679, "slab_gap_eV": 4.021, "highest_filled_state_shares": {"O": 0.92, "Si": 0.0, "Hf": 0.01, "Gd": 0.06, "Ba": 0.01}, "lowest_empty_state_shares": {"O": 0.14, "Si": 0.0, "Hf": 0.86, "Gd": 0.0, "Ba": 0.0}, "threshold_shift_V": -0.179, "largest_force_left_eV_per_angstrom": 0.107, "dopants": {"Ba": {"effective_coordination_number": 5.86, "oxygen_bond_angstrom": 2.762, "share_of_its_oxygens_on_Si": 0.27, "share_of_its_oxygens_on_Hf": 0.55}, "Gd": {"effective_coordination_number": 4.97, "oxygen_bond_angstrom": 2.259, "share_of_its_oxygens_on_Si": 0.46, "share_of_its_oxygens_on_Hf": 0.5}}, "Si_O_Si_bridges": 43, "oxygens_on_one_Si": 10, "O_O_bonds": 0}, "structure_from_the_learned_potentials": {"cell_angstrom": [10.5, 10.5, 30.0], "elements": "O O Si O Si O O O O O Si Si O O O O O O O Si O O Si O O O O O Si O O O O Si O Si O Si O O Si O O O Si O O O Si O Si Si Si Si Si O O O O O O O O O Si Si Si Si O Si O Si Hf O O O Hf Hf O O O O O O Hf Hf O O O O O O O O O O O O O O O Hf Hf O O Hf Hf O O Hf Hf O O O Hf O O Hf Hf Hf O Hf O O O O O Hf O O Hf Hf O Hf O O O O Hf Hf O O Hf Hf O Gd O O Gd Ba O O O Gd Gd Gd Gd O O O O O Ba", "tags": "0001001101111000001110110011010100000101011001001011111111001111100000001122122121212221211112212222221121111222212211221121211222112111121211121111111111111111111", "positions_angstrom": [[3.497, 2.172, 6.535], [4.709, 10.22, 8.862], [0.591, 2.062, 8.897], [7.323, 2.568, 9.426], [2.102, 1.363, 6.546], [1.678, 7.81, 5.438], [0.764, 1.736, 10.451], [1.357, 5.799, 12.717], [9.574, 1.588, 8.554], [8.378, 0.673, 10.897], [7.294, 4.105, 9.925], [8.696, 3.568, 12.272], [1.98, 3.8, 11.094], [1.025, 2.388, 5.88], [9.637, 4.157, 6.628], [4.038, 8.484, 6.09], [7.383, 0.137, 8.504], [5.687, 0.768, 6.695], [5.451, 7.398, 10.55], [1.666, 5.382, 11.194], [0.362, 5.984, 10.3], [10.448, 8.305, 9.17], [4.654, 1.051, 9.886], [8.776, 4.077, 10.695], [1.365, 6.654, 7.818], [8.922, 6.267, 8.249], [8.321, 7.064, 10.583], [2.489, 8.114, 10.059], [2.509, 8.99, 6.196], [8.524, 4.782, 13.292], [2.26, 10.498, 5.67], [3.31, 1.422, 10.703], [4.19, 7.248, 8.466], [8.236, 1.189, 9.372], [9.948, 6.637, 5.903], [6.011, 10.142, 7.837], [7.526, 5.428, 6.209], [3.887, 7.19, 10.037], [5.747, 3.474, 6.61], [6.03, 8.328, 15.001], [4.978, 2.168, 7.15], [6.545, 5.063, 11.069], [10.019, 2.768, 12.7], [4.911, 2.234, 8.793], [9.001, 5.64, 6.757], [9.387, 8.821, 15.097], [5.216, 6.1, 6.57], [1.629, 1.094, 8.094], [0.471, 1.968, 13.734], [0.963, 3.523, 8.257], [5.651, 7.313, 13.783], [9.648, 6.88, 9.594], [7.141, 0.99, 11.953], [2.039, 2.21, 11.326], [6.785, 6.68, 11.132], [3.182, 5.887, 10.702], [4.382, 7.763, 12.925], [1.875, 1.831, 12.895], [6.573, 4.87, 8.663], [2.074, 9.091, 7.748], [7.388, 2.568, 12.433], [5.78, 0.921, 11.04], [0.134, 8.3, 12.979], [7.11, 0.05, 13.216], [0.133, 9.412, 14.163], [6.244, 4.941, 7.056], [4.938, 7.596, 7.098], [1.471, 7.997, 8.744], [6.199, 8.6, 7.37], [1.042, 6.544, 6.219], [1.518, 5.007, 5.935], [0.704, 3.779, 6.655], [9.592, 7.173, 20.496], [2.792, 0.81, 19.026], [6.251, 6.518, 22.747], [9.751, 3.995, 22.557], [6.219, 1.924, 20.442], [8.0, 5.403, 23.039], [7.996, 9.282, 24.493], [4.549, 3.066, 20.588], [6.25, 3.994, 22.556], [3.305, 6.262, 18.599], [2.75, 6.518, 22.749], [6.311, 6.014, 18.846], [4.5, 5.404, 23.039], [0.999, 0.155, 23.025], [8.003, 6.843, 24.559], [7.976, 0.596, 20.975], [9.749, 1.275, 22.739], [8.09, 3.113, 20.499], [9.179, 6.301, 18.737], [8.016, 5.788, 20.942], [0.833, 3.183, 20.44], [4.498, 9.283, 24.497], [4.5, 6.842, 24.562], [9.066, 3.685, 17.703], [6.247, 9.246, 22.544], [4.498, 4.029, 24.508], [9.75, 6.521, 22.737], [4.498, 1.587, 24.554], [9.75, 9.249, 22.542], [6.251, 7.993, 24.13], [2.884, 7.084, 20.3], [4.601, 0.558, 20.943], [2.75, 9.244, 22.543], [4.557, 4.5, 18.921], [9.784, 2.099, 20.776], [0.979, 6.494, 20.805], [2.328, 8.767, 19.252], [0.999, 5.403, 23.038], [9.75, 7.991, 24.124], [1.001, 4.029, 24.51], [0.999, 1.587, 24.556], [0.775, 10.437, 17.204], [2.75, 7.992, 24.13], [2.749, 1.27, 22.738], [6.296, 3.315, 18.804], [4.336, 9.945, 19.173], [9.75, 2.737, 24.137], [6.249, 2.736, 24.136], [9.608, 0.987, 19.014], [9.268, 7.474, 17.027], [7.998, 4.029, 24.512], [6.238, 0.388, 18.984], [2.748, 3.994, 22.554], [7.707, 8.324, 20.325], [7.988, 1.42, 15.992], [4.498, 0.154, 23.024], [0.995, 6.842, 24.56], [6.249, 1.27, 22.741], [8.095, 9.962, 19.214], [2.675, 2.336, 20.392], [7.999, 1.587, 24.558], [0.946, 10.246, 19.141], [0.934, 0.653, 20.964], [9.987, 8.832, 19.397], [7.983, 9.065, 17.412], [0.998, 9.282, 24.496], [7.948, 4.523, 19.053], [7.999, 0.157, 23.024], [4.379, 8.995, 17.415], [4.488, 5.763, 20.896], [6.215, 7.004, 20.591], [2.75, 2.736, 24.134], [4.731, 4.689, 16.943], [2.397, 7.524, 13.534], [3.094, 7.009, 15.559], [2.828, 3.513, 18.772], [5.016, 6.857, 16.585], [6.932, 3.866, 15.374], [8.498, 6.294, 15.706], [1.65, 9.287, 14.722], [5.574, 5.905, 14.561], [2.25, 8.676, 16.733], [9.078, 6.796, 13.646], [7.448, 10.007, 15.262], [9.841, 1.796, 16.832], [6.968, 7.209, 12.696], [4.686, 8.277, 20.272], [0.663, 7.208, 16.845], [0.595, 2.658, 15.181], [10.29, 0.477, 13.92], [1.884, 4.819, 16.632]]}, "structure_after_r2SCAN": {"cell_angstrom": [10.5, 10.5, 30.0], "elements": "O O Si O Si O O O O O Si Si O O O O O O O Si O O Si O O O O O Si O O O O Si O Si O Si O O Si O O O Si O O O Si O Si Si Si Si Si O O O O O O O O O Si Si Si Si O Si O Si Hf O O O Hf Hf O O O O O O Hf Hf O O O O O O O O O O O O O O O Hf Hf O O Hf Hf O O Hf Hf O O O Hf O O Hf Hf Hf O Hf O O O O O Hf O O Hf Hf O Hf O O O O Hf Hf O O Hf Hf O Gd O O Gd Ba O O O Gd Gd Gd Gd O O O O O Ba", "tags": "0001001101111000001110110011010100000101011001001011111111001111100000001122122121212221211112212222221121111222212211221121211222112111121211121111111111111111111", "positions_angstrom": [[3.497, 2.172, 6.535], [4.709, 10.22, 8.862], [0.591, 2.062, 8.897], [7.332, 2.575, 9.442], [2.102, 1.363, 6.546], [1.678, 7.81, 5.438], [0.777, 1.783, 10.454], [1.301, 5.936, 12.723], [9.574, 1.588, 8.554], [8.39, 0.666, 10.888], [7.285, 4.117, 9.921], [8.689, 3.658, 12.245], [1.999, 3.85, 11.176], [1.025, 2.388, 5.88], [9.637, 4.157, 6.628], [4.038, 8.484, 6.09], [7.383, 0.137, 8.504], [5.687, 0.768, 6.695], [5.47, 7.41, 10.501], [1.661, 5.429, 11.23], [0.378, 5.991, 10.29], [10.448, 8.305, 9.17], [4.646, 1.057, 9.884], [8.772, 4.147, 10.663], [1.365, 6.654, 7.818], [8.922, 6.267, 8.249], [8.336, 7.05, 10.6], [2.492, 8.136, 10.06], [2.509, 8.99, 6.196], [8.467, 4.864, 13.27], [2.26, 10.498, 5.67], [3.316, 1.45, 10.721], [4.19, 7.248, 8.466], [8.236, 1.189, 9.372], [9.948, 6.637, 5.903], [6.011, 10.142, 7.837], [7.526, 5.428, 6.209], [3.895, 7.214, 10.041], [5.747, 3.474, 6.61], [5.935, 8.485, 14.907], [4.978, 2.168, 7.15], [6.523, 5.074, 11.065], [10.066, 2.94, 12.632], [4.911, 2.234, 8.793], [9.001, 5.64, 6.757], [9.304, 9.005, 15.064], [5.216, 6.1, 6.57], [1.629, 1.094, 8.094], [0.45, 2.116, 13.699], [0.963, 3.523, 8.257], [5.564, 7.481, 13.679], [9.654, 6.876, 9.591], [7.152, 1.032, 11.916], [2.048, 2.249, 11.336], [6.782, 6.69, 11.111], [3.184, 5.934, 10.753], [4.351, 8.0, 12.776], [1.859, 1.847, 12.901], [6.573, 4.87, 8.663], [2.074, 9.091, 7.748], [7.422, 2.607, 12.383], [5.783, 0.958, 11.024], [0.018, 8.526, 12.898], [7.09, 0.079, 13.162], [0.013, 9.617, 14.102], [6.244, 4.941, 7.056], [4.938, 7.596, 7.098], [1.471, 7.997, 8.744], [6.199, 8.6, 7.37], [1.042, 6.544, 6.219], [1.518, 5.007, 5.935], [0.704, 3.779, 6.655], [9.412, 7.437, 20.389], [2.613, 1.071, 18.907], [6.06, 6.845, 22.614], [9.56, 4.322, 22.424], [6.042, 2.198, 20.318], [7.81, 5.73, 22.906], [7.806, 9.609, 24.36], [4.365, 3.334, 20.483], [6.06, 4.321, 22.422], [3.142, 6.536, 18.49], [2.56, 6.845, 22.616], [6.128, 6.284, 18.736], [4.309, 5.731, 22.906], [0.808, 0.482, 22.892], [7.813, 7.17, 24.426], [7.796, 0.885, 20.857], [9.559, 1.602, 22.606], [7.918, 3.39, 20.386], [8.995, 6.566, 18.647], [7.816, 6.067, 20.828], [0.658, 3.441, 20.319], [4.307, 9.61, 24.364], [4.31, 7.169, 24.429], [8.828, 3.958, 17.596], [6.057, 9.573, 22.411], [4.308, 4.356, 24.375], [9.56, 6.848, 22.604], [4.308, 1.914, 24.421], [9.56, 9.576, 22.409], [6.06, 8.32, 23.997], [2.71, 7.35, 20.183], [4.411, 0.852, 20.825], [2.56, 9.571, 22.41], [4.368, 4.761, 18.837], [9.605, 2.371, 20.645], [0.801, 6.774, 20.696], [2.163, 9.042, 19.18], [0.808, 5.73, 22.905], [9.56, 8.318, 23.991], [0.81, 4.356, 24.377], [0.809, 1.914, 24.423], [0.581, 10.64, 17.118], [2.56, 8.319, 23.997], [2.559, 1.597, 22.605], [6.108, 3.588, 18.725], [4.159, 10.212, 19.09], [9.56, 3.064, 24.004], [6.059, 3.063, 24.002], [9.44, 1.233, 18.912], [9.149, 7.688, 16.924], [7.808, 4.356, 24.379], [6.075, 0.64, 18.894], [2.558, 4.321, 22.421], [7.529, 8.586, 20.23], [7.83, 1.676, 15.905], [4.308, 0.481, 22.89], [0.805, 7.169, 24.426], [6.059, 1.597, 22.608], [7.933, 10.212, 19.135], [2.495, 2.594, 20.268], [7.809, 1.914, 24.425], [0.776, 10.51, 19.044], [0.759, 0.944, 20.85], [9.83, 9.106, 19.359], [7.854, 9.256, 17.373], [0.808, 9.609, 24.363], [7.752, 4.801, 18.957], [7.809, 0.484, 22.891], [4.269, 9.256, 17.358], [4.311, 6.045, 20.78], [6.035, 7.28, 20.477], [2.559, 3.063, 24.0], [4.556, 4.909, 16.865], [2.328, 7.785, 13.384], [2.997, 7.26, 15.431], [2.656, 3.779, 18.669], [4.935, 7.098, 16.51], [6.761, 4.069, 15.326], [8.337, 6.506, 15.643], [1.541, 9.526, 14.632], [5.392, 6.078, 14.447], [2.12, 8.89, 16.665], [9.023, 6.928, 13.567], [7.324, 10.193, 15.248], [9.7, 2.074, 16.734], [6.915, 7.28, 12.655], [4.506, 8.546, 20.184], [0.531, 7.372, 16.756], [0.582, 2.858, 15.117], [10.151, 0.689, 13.912], [1.85, 5.029, 16.426]]}, "run_times": ["melt and quench of 2 cells with the learned potential PET-MAD, 64 runs (163 atoms): 2,073 to 5,103 s each on 4 vCPUs (AMD EPYC, Intel Xeon).", "r²SCAN relaxation in VASP, 128 runs (163 atoms): 1,079 to 4,768 s each on 16 vCPUs (AMD EPYC, Intel Xeon).", "HSE06 single point in VASP, 4 runs (163 atoms): 1,829 to 2,457 s each on 16 vCPUs (AMD EPYC, Intel Xeon)."]}